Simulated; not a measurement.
{"formula": "LiCaBrCl2", "space_group": "P2_1/m", "property": "Bader charges", "method": {"name": "r²SCAN+rVV10, with Bader's analysis of the density", "program": "our DFT code", "known_error": "In our tests on over 100 crystals, our DFT code's and VASP's mean charges of an element differed by 0.01 e in the median, and by about 0.3 e at most, in perchlorates, where our DFT code's match a calculation with all the electrons."}, "notes": ["Sites are numbered by element in the order of the structure's list, and are given only where an element's atoms differ by 0.05 e or more.", "A Bader charge is not an oxidation state: in a salt it's usually smaller, and in an alloy it also counts how the atoms share the space.", "Our own script averages the atoms' charges, and gives any maximum of the density on a bond between two like atoms of a non-metal or metalloid to those atoms.", "The remaining notes are on the crystal's structure and ground state.", "The gap of a halide in r²SCAN+rVV10 is typically 25 to 35% too narrow, by our tests."], "structure": {"cell": {"a": 7.512, "b": 4.319, "c": 8.057, "beta": 95.41}, "sites": [["Li", "2e", 0.1433, 0.25, 0.4518], ["Ca", "2e", 0.7349, 0.25, 0.08], ["Br", "2e", 0.1402, 0.25, 0.1396], ["Cl", "2e", 0.4562, 0.25, 0.8248], ["Cl", "2e", 0.8154, 0.25, 0.4334]], "relaxed_in": "r²SCAN+rVV10", "starting_structure": "a calculated one from the Alexandria database"}, "values": {"mean_charges_e": {"Li": 0.9, "Ca": 1.6, "Br": -0.82, "Cl": -0.84}, "charges_of_unlike_sites_e": {"Cl1": -0.81, "Cl2": -0.88}, "mean_basin_volumes_Å3": {"Li": 3.9, "Ca": 13.5, "Br": 39.0, "Cl": 34.1}}, "ground_state": {"method": "r²SCAN+rVV10", "program": "our DFT code", "energy_above_hull_meV_per_atom": 47, "magnetic_order": "none"}, "notes_on_the_results": {"notes": ["The basins leave out 4% of the cell, where the density is under 0.001 electrons per bohr³."]}, "run_times": {"this_property": ["Our DFT code, r²SCAN+rVV10 single point with Bader charges (10 atoms, 150 k-points): 10 s on 16 vCPUs (Intel Xeon)."]}}